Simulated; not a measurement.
{"formula": "Ca3Ag7Ga4", "space_group": "C2/m", "property": "relaxed structure and formation energy", "method": {"name": "r²SCAN", "program": "dft", "known_error": "On alloys and other crystals with few anions or none in our tests, it missed measured formation enthalpies by 0.05 eV per atom and volumes by 1.5% on average. Its competing phases and elements may have used any of our builds. Put on one zero, their energies agreed within 0.13 meV per atom in nine of ten, but about one magnetic run in fifty ended in another state."}, "notes": ["A learned potential took the relaxation's first steps, and DFT finished it. No distortion of lower symmetry was looked for, except any that an order of spins or orbitals brings, so the crystal may be unstable against one.", "The hull is built from a list of measured and predicted phases of these elements, in the same method. Most of those were relaxed by a learned potential and then loosely by DFT, which in a few left the potential's cell as it was.", "In our tests the cohesive energies of 22 transition metals missed by 0.4 eV per atom on average, and a compound carries its elements' errors in proportion.", "The states at the Fermi level are averaged over about 0.1 eV.", "A label such as Ca1 counts that element's sites, in the structure's order.", "The formation energy is relative to fcc Ca, fcc Ag and α-Ga.", "Our list of phases has no other structure of this formula, so none was compared."], "values": {"formation_energy_eV_per_atom": -0.294, "energy_above_hull_meV_per_atom": 34, "cohesive_energy_eV_per_atom": 2.99, "band_gap_eV": 0.0, "states_at_fermi_level_per_eV_per_atom": 0.39, "unenhanced_sommerfeld_coefficient_mJ_per_K2_per_mol_of_atoms": 0.92, "density_g_per_cm3": 6.76, "volume_Å3_per_atom": 20.25, "magnetic_order": "none", "dimensions_of_bonding": 3, "is_polar": false, "nearest_neighbours_Å": {"Ag–Ga": 2.61, "Ca–Ag": 3.1}, "neighbours": {"Ca1": "10 Ag (2 at 3.10, 4 at 3.52 and 4 at 3.55 Å) and 6 Ga (2 at 3.13 and 4 at 3.49 Å)", "Ca2": "10 Ag at 3.12 to 3.46 Å and 6 Ga at 3.18 to 3.54 Å", "Ag1": "2 Ga at 2.65 Å, 6 Ag (2 at 2.81 and 4 at 2.97 Å) and 4 Ca at 3.46 Å [cuboctahedron]", "Ag2": "3 Ga (2 at 2.61 and 1 at 2.72 Å), 3 Ag (1 at 2.81 and 2 at 2.90 Å) and 4 Ca (1 at 3.10, 2 at 3.18 and 1 at 3.46 Å)", "Ag3": "4 Ga (1 at 2.62, 2 at 2.69 and 1 at 2.77 Å), 1 Ag at 2.78 Å and 5 Ca (2 at 3.12, 1 at 3.36 and 2 at 3.55 Å)", "Ag4": "3 Ga (1 at 2.71 and 2 at 2.84 Å), 5 Ag (1 at 2.78, 2 at 2.90 and 2 at 2.97 Å) and 4 Ca (1 at 3.23, 1 at 3.29 and 2 at 3.52 Å)", "Ga1": "6 Ag at 2.65 to 2.84 Å and 4 Ca (1 at 3.13, 2 at 3.18 and 1 at 3.54 Å)", "Ga2": "5 Ag at 2.61 to 2.72 Å and 5 Ca (2 at 3.20, 1 at 3.31 and 2 at 3.49 Å)"}, "shortest_distances_of_other_pairs_Å": {"Ga–Ga": 3.66}, "lowest_mixture_of_other_formulas": [{"formula": "CaGa2", "space_group": "P6_3/mmc", "share_of_atoms": 0.429, "formation_energy_eV_per_atom": -0.601, "structure_is_from": "the Materials Project"}, {"formula": "Ca2Ag7", "space_group": "Cmcm", "share_of_atoms": 0.321, "formation_energy_eV_per_atom": -0.218, "structure_is_from": "the Materials Project"}, {"formula": "Ag", "share_of_atoms": 0.25}], "energy_above_that_mixture_meV_per_atom": 34}, "structure": {"cell": {"a": 16.33, "b": 4.51, "c": 9.267, "beta": 123.84}, "sites": [["Ca", "2a", 0, 0, 0], ["Ca", "4i", 0.3065, 0, 0.3064], ["Ag", "2c", 0, 0, 0.5], ["Ag", "4i", 0.1349, 0, 0.8621], ["Ag", "4i", 0.3226, 0, 0.6836], ["Ag", "4i", 0.4992, 0, 0.2905], ["Ga", "4i", 0.1269, 0, 0.4072], ["Ga", "4i", 0.3281, 0, 0.9715]], "relaxed_in": "r²SCAN", "before_relaxation": {"source": "a calculated one from the Alexandria database", "space_group": "C2/m", "cell": {"a": 16.586, "b": 4.506, "c": 9.52, "beta": 124.7}, "sites": [["Ca", "2a", 0, 0, 0], ["Ca", "4i", 0.3095, 0, 0.3083], ["Ag", "2c", 0, 0, 0.5], ["Ag", "4i", 0.1357, 0, 0.8646], ["Ag", "4i", 0.3216, 0, 0.6835], ["Ag", "4i", 0.4995, 0, 0.2896], ["Ga", "4i", 0.1262, 0, 0.4048], ["Ga", "4i", 0.3277, 0, 0.967]]}}, "notes_on_the_results": {"notes": ["No lower state came from starting with parallel or opposed spins."]}, "run_times": {"relaxation_and_ground_state": ["The learned potential PET-MAD, first guess at the structure, which DFT may not use (14 atoms): 18 s on 4 vCPUs (AMD EPYC).", "r²SCAN single point, 2 runs (14 atoms): 16 s (135 k-points, light settings) and 26 s (40 k-points, spin-polarised) on 4 vCPUs (AMD EPYC).", "r²SCAN single point, 10 runs: from 8 s (14 atoms, 160 k-points, light settings) to 51 s (28 atoms, 80 k-points, spin-polarised, light settings) on 16 vCPUs, summing to 3.8 min.", "r²SCAN relaxation, 2 runs (14 atoms): 25 s (135 k-points, 5 steps) and 30 s (324 k-points, 4 steps) on 16 vCPUs (Intel Xeon).", "r²SCAN single point with band energies (14 atoms, 144 k-points, bands at 225 k-points): 19 s on 16 vCPUs (AMD EPYC).", "Together these used 84 vCPU-minutes."]}}